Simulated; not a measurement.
{"formula": "La2Se2S", "space_group": "Cmc2_1", "property": "band gap under pressure", "method": {"name": "r²SCAN+rVV10, from cells of slightly less and more volume with the shape and atoms relaxed, at 0 K", "program": "dft", "known_error": "In our tests of r²SCAN on nine mostly stiff crystals without moments, the gap's dE/d ln V was on average 1.0 eV from the measured one and its dE/dP 7 meV per GPa, though a soft crystal's error per GPa can be many times that."}, "notes": ["The remaining notes are on the crystal's structure and ground state.", "The gap in r²SCAN+rVV10 is typically 20 to 30% too narrow, by our tests."], "structure": {"cell": {"a": 4.279, "b": 17.675, "c": 7.38}, "sites": [["La", "4a", 0, 0.0532, 0], ["La", "4a", 0, 0.3154, 0.029], ["Se", "4a", 0, 0.3082, 0.4695], ["Se", "4a", 0, 0.4671, 0.2047], ["S", "4a", 0, 0.1095, 0.3643]], "relaxed_in": "r²SCAN+rVV10", "starting_structure": "a calculated one from the Alexandria database"}, "values": {"gap_slope_with_pressure_meV_per_GPa": -34.4, "gap_slope_with_log_volume_eV": 2.07, "least_direct_gap_slope_with_log_volume_eV": 3.1, "hydrostatic_bulk_modulus_GPa": 60.3}, "ground_state": {"method": "r²SCAN+rVV10", "program": "dft", "energy_above_hull_meV_per_atom": 80, "band_gap_eV": 1.19, "magnetic_order": "none"}, "notes_on_the_results": {"notes": ["With 2% less and more volume (steps of 0.02 in ln V), and the shape and atoms relaxed, the pressure changes by +1.25 and −1.16 GPa, which is a bulk modulus of 60.3 GPa. Each 1% of volume changes a by 0.20%, b by 0.33% and c by 0.47%.", "The r²SCAN+rVV10 gap changes by −42 meV when squeezed and by +40 meV when stretched, so dE/d ln V is 2.07 eV and dE/dP is −34.4 meV per GPa.", "The least direct gap changes by −63 meV when squeezed and by +61 meV when stretched, so its dE/d ln V is 3.10 eV and its dE/dP is −51.4 meV per GPa."]}, "run_times": {"this_property": ["r²SCAN+rVV10 relaxation in a fixed cell, 8 runs (10 atoms, 160 k-points): from 16 s to 23 s (both of those: 3 steps) on 16 vCPUs (AMD EPYC), summing to 2.6 min.", "r²SCAN+rVV10 single point with band energies, 3 runs (10 atoms, 40 k-points, bands at 26 k-points): 17 to 23 s each on 4 vCPUs (AMD EPYC), summing to 61 s.", "Together these used 46 vCPU-minutes."]}}